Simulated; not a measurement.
{"formula": "Na2Cr2AsS6", "space_group": "C2/m", "property": "relaxed structure and formation energy", "method": {"name": "r²SCAN", "program": "dft", "known_error": "On compounds other than oxides and halides in our tests, it missed measured formation enthalpies by 0.06 eV per atom and volumes by 1.6% on average. Its competing phases and elements may have used any of our builds. Put on one zero, their energies agreed within 0.13 meV per atom in nine of ten, but about one magnetic run in fifty ended in another state."}, "notes": ["A learned potential took the relaxation's first steps, and DFT finished it. No distortion of lower symmetry was looked for, except any that an order of spins or orbitals brings, so the crystal may be unstable against one.", "The hull is built from a list of measured and predicted phases of these elements, in the same method. Most of those were relaxed by a learned potential and then loosely by DFT, which in a few left the potential's cell as it was.", "In our tests the cohesive energies of 22 transition metals missed by 0.4 eV per atom on average, and a compound carries its elements' errors in proportion.", "A label such as S1 counts that element's sites, in the structure's order.", "Our list of phases has no other structure of this formula, so none was compared.", "r²SCAN can choose the wrong magnetic order, or give one to a crystal that really has none."], "caution": "Some of these results are doubtful; see the notes after them.", "values": {"formation_energy_eV_per_atom": -0.952, "energy_above_hull_meV_per_atom": 9, "cohesive_energy_eV_per_atom": 3.65, "band_gap_eV": 0.57, "gap_is_direct": false, "least_direct_gap_eV": 1.2, "density_g_per_cm3": 3.21, "volume_Å3_per_atom": 19.65, "magnetic_order": "ferromagnetic", "kind_of_order_is_decided_in_this_method": false, "net_moment_μB_per_formula_unit": 5.0, "dimensions_of_bonding": 3, "is_polar": false, "nearest_neighbours_Å": {"Cr–S": 2.4, "As–S": 2.46, "Na–S": 2.86}, "neighbours": {"Na": "6 S (4 at 2.86 and 2 at 2.87 Å) [NaS₆ octahedron, angles 75 to 105°]", "Cr": "6 S (2 at 2.40, 2 at 2.41 and 2 at 2.42 Å) [CrS₆ octahedron, angles 85 to 93°]", "As": "6 S (2 at 2.46 and 4 at 2.47 Å) [AsS₆ octahedron, angles 85 to 95°]", "S1": "2 Cr at 2.42 Å, 1 As at 2.46 Å and 2 Na at 2.87 Å", "S2": "2 Cr at 2.40 and 2.41 Å, 1 As at 2.47 Å and 2 Na at 2.86 Å"}, "shortest_distances_of_other_pairs_Å": {"Na–Na": 3.5, "Cr–Cr": 3.53, "Na–Cr": 3.9}, "lowest_mixture_of_other_formulas": [{"formula": "NaCrS2", "space_group": "R-3m", "share_of_atoms": 0.727, "formation_energy_eV_per_atom": -1.269, "structure_is_from": "the Materials Project"}, {"formula": "As2S3", "space_group": "P2_1/c", "share_of_atoms": 0.227, "formation_energy_eV_per_atom": -0.168, "structure_is_from": "the Materials Project"}, {"formula": "S", "share_of_atoms": 0.045}], "energy_above_that_mixture_meV_per_atom": 9}, "structure": {"cell": {"a": 6.125, "b": 10.652, "c": 6.918, "beta": 106.73}, "sites": [["Na", "4g", 0, 0.1641, 0], ["Cr", "4h", 0, 0.3327, 0.5], ["As", "2c", 0, 0, 0.5], ["S", "4i", 0.2758, 0, 0.3022], ["S", "8j", 0.234, 0.1708, 0.6973]], "relaxed_in": "r²SCAN", "before_relaxation": {"source": "a calculated one from the Alexandria database", "space_group": "C2/m", "cell": {"a": 6.148, "b": 10.705, "c": 6.968, "beta": 106.68}, "sites": [["Na", "4g", 0, 0.1633, 0], ["Cr", "4h", 0, 0.3327, 0.5], ["As", "2c", 0, 0, 0.5], ["S", "4i", 0.2798, 0, 0.3047], ["S", "8j", 0.2342, 0.1723, 0.6944]]}}, "notes_on_the_results": {"notes": ["Through its 6 S, Na shares edges with 3 Na, 4 Cr and 2 As, and corners with 4 Cr and 2 As. Through its 6 S, Cr shares edges with 4 Na, 3 Cr and 3 As, and corners with 4 Na. Through its 6 S, As shares edges with 4 Na and 6 Cr, and corners with 4 Na.", "The formation energy is relative to bcc Na, antiferromagnetic bcc Cr, black As (not its usual form) and orthorhombic S₈.", "The magnetic order is undecided, since the lowest states are too close to rank with confidence.", "The band gap runs from the top of the valence bands at a point near k = (0.03, 0.37, 0.07) in the minority spin to the bottom of the conduction bands at a point near k = (0.59, 0, −0.53) in the other. The least direct gap within one spin lies at a point near k = (0.6, 0, −0.6). Here k is in the reciprocal axes of the conventional cell.", "Without a U, the gap in r²SCAN of a compound with moments on an open d shell can be several times too narrow."]}, "run_times": {"relaxation_and_ground_state": ["The learned potential PET-OMat, first guess at the structure, which DFT may not use (11 atoms): 11 s on 4 vCPUs (AMD EPYC).", "r²SCAN single point, 4 runs (11 atoms): from 12 s (45 k-points, spin-polarised) to 18 s (4×4×4 k-mesh, spin-polarised, light settings) on 4 vCPUs (Intel Xeon), summing to 57 s.", "r²SCAN single point, 16 runs (spin-polarised): from 7 s (22 atoms, 32 k-points, light settings) to 35 s (44 atoms, 48 k-points) on 16 vCPUs (Intel Xeon), summing to 3.8 min.", "r²SCAN relaxation (11 atoms, 100 k-points, spin-polarised, 5 steps): 19 s on 16 vCPUs (Intel Xeon).", "r²SCAN single point with band energies, 4 runs (11 atoms, 192 k-points, spin-polarised): from 22 s (bands at 17 k-points) to 30 s (bands at 37 k-points) on 16 vCPUs (Intel Xeon), summing to 1.7 min.", "Together these used 98 vCPU-minutes."]}}